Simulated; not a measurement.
{"formula": "K3NaCu2P2", "space_group": "Pm", "property": "band gap", "method": {"name": "HSE06, without phonons or spin–orbit coupling, but for the values that name the coupling", "program": "dft", "known_error": "In our tests on 80 compounds of Cu or Ag, HSE06 missed the measured gap by 0.35 eV on average, and was usually too narrow."}, "notes": ["Coordinates of k are in the reciprocal axes of the conventional cell."], "structure": {"cell": {"a": 5.987, "b": 5.509, "c": 6.172, "beta": 104.57}, "sites": [["K", "1a", 0, 0, 0], ["K", "1a", 0.3521, 0, 0.6761], ["K", "1b", 0.0824, 0.5, 0.3745], ["Na", "1b", 0.7089, 0.5, 0.6783], ["Cu", "2c", 0.5503, 0.2462, 0.2019], ["P", "1a", 0.78, 0, 0.4471], ["P", "1b", 0.3443, 0.5, 0.9498]], "relaxed_in": "r²SCAN", "starting_structure": "a calculated one from the Open Quantum Materials Database"}, "values": {"band_gap_eV": 1.67, "gap_type": "indirect", "valence_top_at": "zone-boundary point k = (0.5, 0, −0.5)", "conduction_bottom_at": "Γ", "least_direct_gap_eV": 1.95, "least_direct_gap_at": "Γ", "band_gap_with_spin_orbit_eV": 1.67}, "ground_state": {"method": "r²SCAN", "program": "dft", "energy_above_hull_meV_per_atom": 18, "band_gap_eV": 1.16, "magnetic_order": "none"}, "notes_on_the_results": {"notes": ["Spin–orbit coupling doesn't change the gap in r²SCAN on this structure, and so is taken not to change HSE06's."]}, "run_times": {"this_property": ["HSE06 single point with band energies (8 atoms, 80 k-points, bands at 4 k-points): 23 s on 16 vCPUs (Intel Xeon).", "r²SCAN+SOC single point with band energies (8 atoms, 40 k-points, with a search for the band edges over many further k-points): 39 s on 16 vCPUs (Intel Xeon).", "Together these used 17 vCPU-minutes.", "Of these, the runs added for a study of the band edges with spin–orbit coupling (methods run: r²SCAN+SOC) used 10 vCPU-minutes.", "A calculation may also rest on runs that weren't added for it."]}}